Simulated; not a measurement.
{"formula": "C4H4O5N", "space_group": "P-1", "property": "orbital make-up of the electronic states", "method": {"name": "r²SCAN+rVV10, with Löwdin's projections of the states", "program": "our DFT code", "known_error": "In our tests on 61 crystals, our DFT code and VASP agreed within 0.05 eV on a centre and 1 point on a share nine times in ten, but another choice of orbitals often changes a share by 10 to 60% of itself, and typically moves a centre by 0.1 eV, or by 0.3 for an early metal's d and 0.7 for a metal's p."}, "notes": ["Our DFT code projects the states on free atoms' orbitals, made orthogonal by Löwdin's method, and our own script averages over energy, so counts and shares are approximate.", "A shell's centre is the mean energy of the middle 80% of its filled states, over all its element's atoms, and its marks are the means around their 10% and 90% points. Its count includes its share of the bonds, so a formally empty shell has one too.", "Energies are from the valence-band top, and states are counted down to −12 eV. A shell may have gaps between its marks, so its centre is a mean and needn't be a level. Weight in a distant band can pull a mark far out, and the centre too.", "The shares of the highest filled and the lowest empty state are means over any states that are degenerate with them. Those within 0.3 eV can differ, since a flatter band nearby can outweigh that state.", "The rest of the states lies in shells that aren't named, such as most elements' outer s, or in no orbital, as between the atoms.", "The remaining notes are on the crystal's structure and ground state.", "In a crystal of molecules, the gap in r²SCAN+rVV10 was typically 35 to 45% narrower than by G₀W₀ in our tests."], "caution": "Some of these results are doubtful; see the notes after them.", "structure": {"cell": {"a": 5.326, "b": 6.25, "c": 8.6, "alpha": 97.36, "beta": 107.52, "gamma": 106.1}, "sites": [["C", "2i", 0.0212, 0.3128, 0.4186], ["C", "2i", 0.038, 0.0983, 0.3288], ["C", "2i", 0.1761, 0.5901, 0.6588], ["C", "2i", 0.3515, 0.6684, 0.843], ["H", "2i", 0.2745, 0.8978, 0.3407], ["H", "2i", 0.2818, 0.6728, 0.1575], ["H", "2i", 0.2821, 0.1698, 0.0029], ["H", "2i", 0.5041, 0.7032, 0.3348], ["O", "2i", 0.149, 0.012, 0.8042], ["O", "2i", 0.2543, 0.0486, 0.407], ["O", "2i", 0.246, 0.614, 0.9453], ["O", "2i", 0.3155, 0.7053, 0.2776], ["O", "2i", 0.3843, 0.2205, 0.1259], ["N", "2i", 0.1958, 0.4046, 0.5759]], "relaxed_in": "r²SCAN+rVV10", "starting_structure": "a measured one from the Crystallography Open Database"}, "values": {"filled_shells": {"C 2p": {"electrons_per_atom": 2.0, "centre_eV": -5.57, "lower_mark_eV": -9.4, "upper_mark_eV": -1.2}, "H 1s": {"electrons_per_atom": 0.4, "centre_eV": -7.36, "lower_mark_eV": -10.1, "upper_mark_eV": -3.8}, "O 2p": {"electrons_per_atom": 4.7, "centre_eV": -3.56, "lower_mark_eV": -7.9, "upper_mark_eV": -0.7}, "N 2p": {"electrons_per_atom": 3.4, "centre_eV": -3.77, "lower_mark_eV": -8.4, "upper_mark_eV": -0.8}}, "shares_within_0.3_eV_of_the_valence_band_top_percent": {"O 2p": 48, "N 2p": 25, "C 2p": 16, "H 1s": 1, "the rest": 9}, "shares_within_0.3_eV_of_the_conduction_band_bottom_percent": {"C 2p": 48, "N 2p": 31, "O 2p": 17, "the rest": 3}, "shares_of_the_highest_filled_state_percent": {"O 2p": 47, "N 2p": 25, "C 2p": 18, "H 1s": 1, "the rest": 9}, "shares_of_the_lowest_empty_state_percent": {"C 2p": 53, "N 2p": 25, "O 2p": 19, "the rest": 3}}, "ground_state": {"method": "r²SCAN+rVV10", "program": "our DFT code", "energy_above_hull_meV_per_atom": 157, "magnetic_order": "none"}, "notes_on_the_results": {"notes": ["What a shell has below the lowest energy that is counted, as in the 2s bands of N, O and F, is left out, so its count can be short. That limit may run through a band here, so the marks and centres of H 1s may depend on it.", "The remaining notes are on the crystal's structure and ground state.", "Its volume ends 7% smaller than in the measured structure from which it began. The calculation leaves out thermal and zero-point expansion."]}, "run_times": {"this_property": ["Our DFT code, r²SCAN+rVV10 single point with density of states (28 atoms, 120 k-points, 840-point k-mesh for the density of states): 44 s on 16 vCPUs (AMD EPYC)."]}}